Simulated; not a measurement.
{"formula": "Na6NiCl8", "space_group": "Fm-3m", "property": "magnetic ground state among collinear orders", "method": {"name": "r²SCAN+U (U = 2.4 eV on Ni)", "program": "dft", "known_error": "On oxides and halides with a U in our tests, it told rightly whether a magnet has a net moment or is an antiferromagnet in 158 of 184, missed measured ordered moments by 0.3 μB on average, and gave an order to 10 of 11 that really have none. Its competing phases and elements may have used any of our builds. Put on one zero, their energies agreed within 0.13 meV per atom in nine of ten, but about one magnetic run in fifty ended in another state."}, "notes": ["The moments are spins alone, and a site's is that within a sphere whose radius is about 0.4 of its atom's shortest bond.", "A label such as Cl2 counts that element's sites, in the structure's order.", "In our tests on five chlorides and bromides, the gap in r²SCAN with a U was up to 1.5 eV too narrow."], "caution": "Some of these results are doubtful; see the notes after them.", "structure": {"cell": {"a": 11.102}, "sites": [["Na", "24d", 0, 0.25, 0.25], ["Ni", "4a", 0, 0, 0], ["Cl", "8c", 0.25, 0.25, 0.25], ["Cl", "24e", 0.2215, 0, 0]], "relaxed_in": "r²SCAN+U (U = 2.4 eV on Ni)", "starting_structure": "a calculated one, made by putting other elements into a structure from the Materials Project or the Crystallography Open Database and relaxing it with the learned potential PET-OMat"}, "values": {"magnetic_order": "antiferromagnetic", "kind_of_order_is_decided_in_this_method": true, "net_moment_μB_per_formula_unit": 0.0, "site_moments_μB": {"Ni": [1.7, -1.7], "Cl2": [0.04, -0.04]}, "list_of_orders": [{"order": "the ground state's order (spins opposed in 2/3 of the Ni–Ni pairs at 7.85 Å)", "energy_meV_per_magnetic_atom": -0.6}, {"order": "spins opposed in half of the Ni–Ni pairs at 7.85 Å", "energy_meV_per_magnetic_atom": -0.5}, {"order": "parallel spins", "energy_meV_per_magnetic_atom": 0}, {"order": "no moments", "energy_meV_per_magnetic_atom": 2437}]}, "ground_state": {"method": "r²SCAN+U", "program": "dft", "energy_above_hull_meV_per_atom": 6}, "notes_on_the_results": {"notes": ["By their coarse meshes of k-points, the list's energies can be several meV off.", "Spins are opposed in 2/3 of the Ni–Ni pairs at 7.85 Å and in none at 11.10 Å. The spins form alternating (100) layers, 5.6 Å apart. With its spins parallel, the net moment is 2.00 μB per formula unit, which counts the spin outside the spheres too. The spins lie 7.9 Å or more apart and hardly couple, so they would be paramagnetic at all but the lowest temperatures.", "This is the lowest state found from four collinear starts. The list's distances and energies, per Ni, are from rougher runs with fewer k-points, on the structure relaxed from parallel spins. With the full k-points, and relaxed only where that promised a gain, this state lies 0.6 meV per Ni below parallel spins. Relaxing this order promised next to no gain, so its structure is the one to which the parallel start relaxed. In the list, the state at +2437 is a metal."]}}